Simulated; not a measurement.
{"formula": "ZrTaSb", "space_group": "I4/mmm", "property": "surface energy and work function", "of": {"face": "(1 1 0)", "termination": "half a plane of Ta, with ZrSb at 1.46 Å beneath it as cut"}, "method": {"name": "r²SCAN on a slab", "program": "dft", "known_error": "In our r²SCAN tests, work functions were 0.2 eV too low on average and up to 0.7 (37 faces of 16 crystals), and five elements' mean surface energies within 21% of measurement; compounds' are untested."}, "notes": ["The surface stress is rough: in our test on one face of a metal, it went from 0.8 to 1.9 N/m with the mesh and the thickness.", "The cut leaves half of one plane on each side, and a face that ends in a whole plane can have very different values.", "The cut breaks 9.2 Ta–Sb (2.92 Å), 9.2 Zr–Sb (2.94 Å), 9.2 Zr–Ta (3.20 Å) and 4.6 Ta–Ta (2.91 Å) bonds per nm², for the two new faces together.", "The slab is bare and stoichiometric. A learned potential (PET-OMat) chose its cut and starting positions, from which r²SCAN relaxed it, with its middle held. A reconstruction may have been missed, and no other thickness was tried.", "The values leave out spin–orbit coupling."], "structure": {"cell": {"a": 4.115, "c": 14.929}, "sites": [["Zr", "4e", 0, 0, 0.1646], ["Ta", "4c", 0, 0.5, 0], ["Sb", "4e", 0, 0, 0.3613]], "relaxed_in": "r²SCAN", "starting_structure": "a calculated one, made by putting other elements into a structure from the Materials Project or the Crystallography Open Database and relaxing it with the learned potential PET-OMat", "slab": {"atoms": 60, "thickness_A": 14.6, "surface_cell": {"a": 5.82, "b": 14.93, "gamma": 90.0}}}, "values": {"surface_energy_J_per_m2": 1.54, "work_function_eV": 3.9, "tensile_surface_stress_averaged_over_directions_N_per_m": 1.9, "outer_atoms_move_out_from_slab_middle_A": {"Ta": -0.26}}, "ground_state": {"method": "r²SCAN", "program": "dft", "energy_above_hull_meV_per_atom": 13, "magnetic_order": "none"}, "notes_on_the_results": {"notes": ["Another cut of this face gives 1.54 J/m², as the mean of its two sides."]}, "run_times": {"this_property": ["The learned potential PET-OMat, first guess at the structure, which DFT may not use (6 atoms): 14 s on 4 vCPUs (AMD EPYC).", "The learned potential PET-OMat, screening and relaxations of candidate slabs, 3 runs (at most 112 atoms): from 43 s (1 face) to 1.8 min (12 faces) on 16 vCPUs, summing to 3.5 min.", "r²SCAN relaxation in a fixed cell (12 atoms, 81 k-points, cell with vacuum, 5 steps): 49 s on 4 vCPUs (Intel Xeon Platinum 8175M).", "r²SCAN relaxation in a fixed cell, 4 runs (cell with vacuum, 6 steps): from 94 s (30 atoms, 49 k-points) to 3.3 min (48 atoms, 25 k-points) on 16 vCPUs (Intel Xeon), summing to 9.9 min.", "r²SCAN single point, 3 runs: from 24 s (12 atoms, 196 k-points, cell with vacuum) to 3.0 min (6 atoms, 1,666 k-points) on 4 vCPUs (Intel Xeon), summing to 5.8 min.", "r²SCAN single point, 6 runs: from 67 s (12 atoms, 920 k-points) to 2.8 min (48 atoms, 49 k-points, cell with vacuum) on 16 vCPUs, summing to 10 min.", "r²SCAN single point (6 atoms, 1,764 k-points): 36 s on 4 vCPUs (Intel Xeon 6975P-C).", "Together these used 6.8 vCPU-hours.", "These runs were for 5 cuts of its faces together."]}}